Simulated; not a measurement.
{"title": "Mg dissolved in Ta₂N", "series": ["Guests in Ta₂N, between the sites", "Guests in Ta₂N, on the Ta site", "Mg in conducting nitrides, between the sites", "Mg in conducting nitrides, on a metal's site"], "method": "Plane-wave PAW DFT in our DFT code, in a neutral periodic cell of the ideal crystal, of fixed size, at 0 K, with no zero-point energy or spin–orbit coupling. The learned potential PET-OMat-S 1.0 proposed starting structures, and gives none of the values. r²SCAN relaxed them with quicker settings: a 2×2×2 k-mesh, a smearing of 0.2 eV, coarser grids, larger cores for a host's late metals, and plane waves that fade out around 390 eV. r²SCAN's energies are single points at those structures, on a 6×6×6 mesh (interpolated from a coarser one) with that cutoff at 510 eV and a search for lower electronic and magnetic states, and are extrapolated from a smearing of 0.1 eV to none. PBEsol, RPBE and optB86b-vdW gave single points on the coarse mesh, with spin only where r²SCAN has moments and with those structures stretched to each one's own lattice, and take r²SCAN's correction for the mesh. Tantalum has 13 valence electrons.", "definitions": "A solution energy is that of putting one guest atom in the crystal, and is positive where that costs energy. The guest comes from hexagonal close-packed Mg. A removed host atom goes to a reservoir at either of two limits. Each is where the host meets that pure element (body-centred cubic Ta; N₂ gas) or, if that comes first, where the other element's vacancies cost nothing. Each method has its own limits, which are named as in r²SCAN. These are outer bounds, which ignore antisites, the host's other compounds and any that the guest would form. A relaxation volume is by how much the defect would swell the crystal at a fixed shape (which the bulk modulus also assumes), from the cell's pressure. The strain energy is roughly what that swelling would take off the solution energy, and hasn't been taken off. A route's highest saddle includes the making of any vacancy, and so is its activation energy in equilibrium, along its easiest direction. Routes and sites that aren't listed aren't compared, and may be lower.", "known_errors": "These solution energies haven't been checked against measurements. Interstitials' barriers in compounds haven't been checked against measurements. In compounds, activation energies were on average 51% off the measured ones, and 9 of 10 were too high. That misses our mark for the values. In tests, a final mesh 1.6 times as dense moved 9 solution energies by 0.03 eV on average (0.9% of their size, and 0.06 eV at most). Cells of twice the size moved 15 solution energies by 0.05 eV on average (1.4% of their size, and 0.19 eV at most). VASP in our DFT code's place moved 9 solution energies by 0.01 eV on average (0.3% of their size, and 0.03 eV at most).", "host": {"name": "Ta₂N", "structure": "ε-Fe₂N type, a hexagonal metal with half its octahedral holes filled", "space_group": "P-31m (162)", "r²SCAN lattice constants, Å": [5.29, 5.29, 4.931], "r²SCAN bulk modulus, GPa": 298, "supercell": "108 sites, at least 11.67 Å from their images", "formation energy, eV per atom": {"r²SCAN": -1.03, "PBEsol": -1.06, "RPBE": -0.78, "optB86b-vdW": -1.03}, "r²SCAN mean Bader charges, e": {"Ta": 0.93, "N": -1.86}, "r²SCAN chemical potentials, in eV from the pure elements'": {"Ta-rich": {"Ta": 0.0, "N": -3.09}, "N-rich": {"Ta": -1.54, "N": 0.0}}}, "sites": {"on the Ta site": {"solution energy, eV": {"against pure Ta": {"r²SCAN": 1.03, "PBEsol": 1.17, "RPBE": 1.01, "optB86b-vdW": 1.08}, "Ta-rich": {"r²SCAN": 1.03, "PBEsol": 1.17, "RPBE": 1.01, "optB86b-vdW": 1.08}, "N-rich": {"r²SCAN": -0.51, "PBEsol": -0.42, "RPBE": -0.17, "optB86b-vdW": -0.47}}, "agreement": "r²SCAN, PBEsol, RPBE and optB86b-vdW put its value against pure Ta from 1.01 to 1.17 eV, a spread of 16% of r²SCAN's value.", "in r²SCAN": {"guest's nearest atoms' distances, Å": {"N": [2.19, 2.19, 2.2]}, "guest's Bader charge, e": 1.65, "guest's Bader volume, Å³": 4.9, "guest's moment, μB": 0.0, "relaxation volume, Å³": -0.3, "those distances in the perfect crystal, Å": {"N": [2.14, 2.16, 2.16]}, "guest's distance from the site, Å": 0.01, "largest move of a host atom, Å": 0.05, "strain energy of the fixed cell, eV": 0.0, "atoms around the guest (x y z from it, Å)": "N -0.88 1.56 -1.26; N -0.88 -1.56 -1.26; N 1.82 0.00 1.24; Ta 0.89 1.52 2.40; Ta 0.89 -1.52 2.40; Ta -2.60 1.53 0.00; Ta -2.60 -1.53 0.00; Ta -1.76 0.00 -2.46; Ta -1.78 0.00 2.47; Ta 2.65 1.53 0.01; Ta 2.65 -1.53 0.01; Ta 0.01 -3.07 -0.03; Ta 0.01 3.07 -0.03; Ta 0.86 1.54 -2.52; Ta 0.86 -1.54 -2.52"}}, "added, as an interstitial": {"solution energy, eV": {"r²SCAN": 8.21, "PBEsol": 8.07, "RPBE": 7.98, "optB86b-vdW": 7.85}, "agreement": "r²SCAN, PBEsol, RPBE and optB86b-vdW put it from 7.85 to 8.21 eV, a spread of 4% of r²SCAN's value.", "in r²SCAN": {"form": "The guest lies off the sites, 2.04 Å from the nearest.", "guest's nearest atoms' distances, Å": {"N": [2.22, 2.7], "Ta": [2.38, 2.38, 2.38, 2.46, 2.46, 2.46]}, "guest's Bader charge, e": 1.37, "guest's Bader volume, Å³": 4.6, "guest's moment, μB": 0.0, "relaxation volume, Å³": 16.2, "atoms around the guest (x y z from it, Å)": "N 0.00 0.00 2.22; Ta -1.15 -1.69 1.22; Ta -0.88 1.84 1.22; Ta 2.04 -0.16 1.22; Ta -1.90 -0.10 -1.55; Ta 0.86 1.70 -1.55; Ta 1.04 -1.60 -1.55; N 0.00 0.00 -2.70; N -2.70 -1.57 -0.20; N 0.00 3.12 -0.20; N 2.71 -1.56 -0.20", "strain energy of the fixed cell, eV": 0.17}}}, "compared": {"Ta-rich": {"lowest of these sites": {"r²SCAN": "Ta site", "PBEsol": "Ta site", "RPBE": "Ta site", "optB86b-vdW": "Ta site"}, "each route's highest saddle over the guest on its lowest site, eV": {"as an interstitial": {"r²SCAN": 8.33, "PBEsol": 8.0, "RPBE": 8.04, "optB86b-vdW": 7.85}, "by Ta vacancies": {"r²SCAN": 6.36, "PBEsol": 6.58, "RPBE": 5.84, "optB86b-vdW": 6.35}}, "lowest of these routes": {"r²SCAN": "by Ta vacancies", "PBEsol": "by Ta vacancies", "RPBE": "by Ta vacancies", "optB86b-vdW": "by Ta vacancies"}}, "N-rich": {"lowest of these sites": {"r²SCAN": "Ta site", "PBEsol": "Ta site", "RPBE": "Ta site", "optB86b-vdW": "Ta site"}, "each route's highest saddle over the guest on its lowest site, eV": {"as an interstitial": {"r²SCAN": 9.88, "PBEsol": 9.59, "RPBE": 9.22, "optB86b-vdW": 9.4}, "by Ta vacancies": {"r²SCAN": 4.81, "PBEsol": 5.0, "RPBE": 4.66, "optB86b-vdW": 4.8}}, "lowest of these routes": {"r²SCAN": "by Ta vacancies", "PBEsol": "by Ta vacancies", "RPBE": "by Ta vacancies", "optB86b-vdW": "by Ta vacancies"}}}, "run_times": ["r²SCAN relaxation of the perfect supercell, in our DFT code (108 atoms): 62 s on 16 vCPUs (AMD EPYC).", "r²SCAN single points at the full cutoff, on the fine mesh with a search for lower electronic states, and on the coarse mesh, in our DFT code, 6 runs (108 to 109 atoms): 356 to 1,116 s each on 32 vCPUs (AMD EPYC, Intel Xeon).", "single points in PBEsol, RPBE, optB86b-vdW, in our DFT code, 3 runs (108 to 109 atoms): 112 to 884 s each on 8 vCPUs (AMD EPYC, AMD EPYC 9755, Intel Xeon).", "relaxations of a reference crystal or molecule in each functional, in our DFT code, 8 runs (1 to 9 atoms): 5 to 60 s each on 8 vCPUs (AMD EPYC).", "a search for single sites' forms with the learned potential PET-OMat-S 1.0, which only proposes structures (108 atoms): 47 s on 4 vCPUs (Intel Xeon).", "r²SCAN relaxations of one site, in our DFT code (108 atoms): 101 s on 8 vCPUs (AMD EPYC).", "a search for forms and paths with the learned potential PET-OMat-S 1.0, which only proposes structures, 2 runs (109 atoms): 803 to 1,902 s each on 8 vCPUs (AMD EPYC, Intel Xeon).", "a stretch of the search for the lowest path, which is many r²SCAN relaxations and elastic bands, in our DFT code, 3 runs (109 atoms): 2,395 to 3,048 s each on 16 vCPUs (AMD EPYC, Intel Xeon)."]}